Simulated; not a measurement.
{"formula": "ZnSnO3", "space_group": "R-3c", "property": "Seebeck coefficient against doping and temperature", "of": {"carriers": "holes"}, "method": {"name": "Boltzmann equation at a constant relaxation time, on r²SCAN's bands with spin–orbit coupling", "program": "The DFT code and BoltzTraP2 26.3.1", "known_error": "In our only tests with gaps over 1 eV in r²SCAN, on three oxides and TiCoSb, whose gaps reach 2.2 eV, it fell short of all 14 measured coefficients, typically by a third."}, "notes": ["BoltzTraP2 interpolated the bands from 114 k-points that symmetry leaves distinct, and misses further points near the edges by about 1 meV.", "Each mass is that of one parabolic band with as many holes and the same conductivity or Seebeck coefficient.", "The values without an axis are for grains of all orientations side by side.", "While one sign of carrier conducts, the coefficient depends on how the relaxation time changes with energy, and not on its length. The second set of values has scattering in proportion to the density of states, which in doped crystals missed measurements by more, nearly always falling short, and sometimes had the wrong sign.", "Doping only moves the Fermi level in the static crystal's bands, which is crude at 10²¹ per cm³. Phonon drag and polarons are left out, and whether the crystal can be so doped or so heated isn't calculated.", "The remaining notes are on the crystal's structure and ground state.", "The gap of an oxide of Zn, Cd, In or tetravalent Sn in r²SCAN is often half the real one."], "caution": "Some of these results are doubtful; see the notes after them.", "values": {"net_doping_per_cm3": [1e+18, 1e+19, 1e+20, 1e+21], "seebeck_coefficient_microvolt_per_K": {"300 K": [703, 505, 311, 135], "600 K": [794, 596, 398, 207], "900 K": [842, 644, 446, 251]}, "seebeck_coefficient_with_scattering_by_density_of_states_microvolt_per_K": {"300 K": [624, 427, 240, 94], "600 K": [730, 532, 336, 152], "900 K": [782, 584, 386, 193]}, "seebeck_coefficient_by_axis_microvolt_per_K": {"a": {"300 K": [703, 505, 311, 136], "600 K": [795, 596, 399, 208], "900 K": [842, 644, 446, 250]}, "c": {"300 K": [705, 507, 311, 132], "600 K": [788, 589, 392, 199], "900 K": [845, 647, 449, 256]}}, "conductivity_over_relaxation_time_1e18_per_ohm_m_s": {"300 K": [0.011, 0.11, 1.1, 11], "600 K": [0.01, 0.1, 1.0, 9.9], "900 K": [0.0088, 0.087, 0.87, 8.4]}, "conductivity_over_relaxation_time_by_axis_1e18_per_ohm_m_s": {"a": {"300 K": [0.014, 0.14, 1.4, 15], "600 K": [0.014, 0.14, 1.4, 14], "900 K": [0.012, 0.12, 1.2, 12]}, "c": {"300 K": [0.003, 0.03, 0.3, 3.1], "600 K": [0.0028, 0.028, 0.28, 2.7], "900 K": [0.0024, 0.024, 0.24, 2.3]}}, "fermi_level_below_the_valence_band_top_eV": {"300 K": [-0.14, -0.08, -0.02, 0.07], "600 K": [-0.34, -0.22, -0.1, 0.04], "900 K": [-0.57, -0.39, -0.21, -0.02]}, "conductivity_mass_in_electron_masses": {"300 K": [2.7, 2.7, 2.7, 2.6], "600 K": [2.8, 2.8, 2.8, 2.8], "900 K": [3.2, 3.2, 3.2, 3.3]}, "seebeck_mass_in_electron_masses": {"300 K": [5.1, 5.1, 5.2, 5.3], "600 K": [5.1, 5.1, 5.1, 5.1], "900 K": [5.0, 5.0, 5.0, 4.9]}, "highest_power_factor_over_relaxation_time_1e10_W_per_m_K2_s": {"300 K": 20, "600 K": 42, "900 K": 53}, "doping_at_that_power_factor_per_cm3": {"300 K": 1e+21, "600 K": 1e+21, "900 K": 1e+21}, "seebeck_coefficient_at_that_power_factor_microvolt_per_K": {"300 K": 135, "600 K": 207, "900 K": 251}, "gap_of_these_bands_eV": 2.0}, "structure": {"cell": {"a": 5.306, "c": 14.04}, "sites": [["Zn", "6a", 0, 0, 0.25], ["Sn", "6b", 0, 0, 0], ["O", "18e", 0.3611, 0, 0.25]], "relaxed_in": "r²SCAN", "starting_structure": "a calculated one from the Open Quantum Materials Database"}, "ground_state": {"method": "r²SCAN", "program": "dft", "energy_above_hull_meV_per_atom": 50, "magnetic_order": "none"}, "notes_on_the_results": {"notes": ["The bands have a gap of 2.00 eV, against a gap of 2.02 eV without spin–orbit coupling.", "Within 0.3 eV of their top, the valence bands have maxima at Γ (one valley), at Γ (one valley, 0.03 eV lower), at the zone-boundary point k = (0, 0, 1.5) (one valley, 0.19 eV lower) and at the zone-boundary point k = (0, 0, 1.5) (one valley, 0.22 eV lower). Here k is in the reciprocal axes of the conventional cell. Valleys with a barrier of under 15 meV between them count as one.", "The highest power factor is sought among the dopings of 10¹⁷ to 10²¹ per cm³ that give the coefficient the carriers' own sign, and leave the Fermi level within 0.5 eV of the gap. At 300, 600 and 900 K it is still rising at one of those limits.", "The remaining notes are on the crystal's structure and ground state.", "Another structure of this formula, one from the Materials Project in space group R3c, lies 18 meV per atom below the crystal."]}, "run_times": {"this_property": ["r²SCAN+SOC single point with band energies, 3 runs (10 atoms, 108 k-points): from 6 s (bands at 22 k-points) to 11 s (bands at 72 k-points) on 16 vCPUs (Intel Xeon), summing to 26 s.", "BoltzTraP2, band interpolation and Boltzmann transport (10 atoms, 10 bands, 114 irreducible k-points): 14 s on 4 vCPUs (Intel Xeon).", "BoltzTraP2, band interpolation and search for valleys (10 atoms, 10 bands, 114 irreducible k-points): 4 s on 4 vCPUs (Intel Xeon).", "Together these used 8.1 vCPU-minutes."]}}